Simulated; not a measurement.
{"formula": "TiSnO4", "space_group": "Cm", "property": "point defect", "of": {"defect": "Sn on Ti's site", "site": ["Ti", "2a", 0, 0, 0]}, "method": {"name": "HSE06 supercell at one k-point, with the atoms held where r²SCAN left them after a search in PBEsol, and corrected for its size", "program": "VASP 6.6.1, with our DFT code for the band gap and the permittivities, and pydefect 0.10.1 for the correction"}, "notes": ["VASP then ran HSE06 on three of the defect's structures and on the perfect cell, with the atoms held. Those are the states that were stable in r²SCAN or might become so, and the hybrid hasn't tested any other charge. The valence-band top is the perfect cell's highest level, moved by r²SCAN's step from its k-point to the true top, and the gap of 3.7 eV is HSE06's by our DFT code. These values leave out spin–orbit coupling, which hardly changes the ground state's gap.", "An electron that might trap itself beside it wasn't sought.", "The remaining notes are on the crystal's structure and ground state.", "The gap in r²SCAN is typically 20 to 30% too narrow, by our tests."], "caution": "Some of these results are doubtful; see the notes after them.", "structure": {"cell": {"a": 9.078, "b": 6.603, "c": 7.346, "beta": 112.33}, "sites": [["Ti", "2a", 0, 0, 0], ["Ti", "2a", 0.02, 0, 0.5073], ["Ti", "2a", 0.3414, 0, 0.8175], ["Sn", "2a", 0.343, 0, 0.317], ["Sn", "2a", 0.6761, 0, 0.1499], ["Sn", "2a", 0.6811, 0, 0.6532], ["O", "2a", 0.1153, 0, 0.7772], ["O", "2a", 0.2446, 0, 0.5303], ["O", "2a", 0.4383, 0, 0.1052], ["O", "2a", 0.5667, 0, 0.8463], ["O", "2a", 0.7909, 0, 0.4534], ["O", "2a", 0.9136, 0, 0.1893], ["O", "4b", 0.0144, 0.297, 0.4802], ["O", "4b", 0.1692, 0.1922, 0.1442], ["O", "4b", 0.351, 0.3019, 0.829]], "relaxed_in": "r²SCAN", "starting_structure": "a calculated one from the Materials Project"}, "values": {"stable_charges": null, "transition_levels": null}, "ground_state": {"method": "r²SCAN", "program": "our DFT code", "energy_above_hull_meV_per_atom": 34, "magnetic_order": "none"}, "notes_on_the_results": {"notes": ["Charges from +2 to −2 were calculated, in a supercell of 90 atoms whose images lie 9.9 Å apart. There, at one mean-value k-point, away from Γ, VASP relaxed 19 defect structures with PBEsol, and then, with r²SCAN, the best at each charge that the defect held. A relaxation stops, often at its first step in the second functional, once it is predicted to gain under 4 meV more in the first or 8 meV in the second, and that gain is counted. One that runs out of steps may have up to 50 meV left. The size correction (after Kumagai and Oba) uses a static permittivity of 19 to 59 by axis. Of three sites it is on the one that is lowest at a charge of 0, by 0.15 and 0.19 eV in PBEsol. Its other charges were started only there, and on another site its levels may differ.", "Its levels in HSE06 aren't settled, since the study in r²SCAN, with self-interaction taken out, traps a hole on it, and the hybrid binds it less than that study does, and by under 0.6 eV if at all, on a structure from that study.", "Counting from the valence-band top, the study from r²SCAN's energies, in the same gap, has (+1/0) at 0.36 eV. That study's energy at a charge of +1 isn't plain r²SCAN's, whose self-interaction tends to spread a carrier. The trapped hole's energy is taken from its orbital, as calculated in the same structure without that carrier. Not all of that study's levels are settled.", "These further numbers aren't settled. By HSE06's own states, at +2, +1 and 0, (+2/+1) lies 0.10 eV above the valence-band top, and (+1/0) lies 0.20 eV above the valence-band top.", "The remaining notes are on the crystal's structure and ground state.", "Another structure of this formula, one from the Materials Project in space group Cmmm, lies 9 meV per atom below the crystal."], "on_the_method": {"known_error": "This sort of defect wasn't checked systematically, but donors' levels deeper than 0.1 eV were 0.3 eV from measured ones on average, and anion vacancies' 0.5 eV."}}, "run_times": {"this_property": ["Our DFT code, r²SCAN single point (18 atoms, 48 k-points): 13 s on 4 vCPUs (AMD EPYC).", "Our DFT code, HSE06 single point (18 atoms, 48 k-points): 56 s on 16 vCPUs (AMD EPYC).", "Our DFT code, r²SCAN single point with band energies (18 atoms, 100 k-points, bands at 4 k-points): 22 s on 4 vCPUs (AMD EPYC).", "Our DFT code, r²SCAN DFPT Γ-point phonons, permittivity and Born charges with their ground state (18 atoms, 75 k-points, further k-points of its own for the field's response): 65 s on 16 vCPUs (AMD EPYC).", "pydefect, finite-size charge corrections, 22 runs: 2 to 9 s each on 4 vCPUs, summing to 68 s.", "Its runs, timed or not, include those on the perfect crystal, and the semilocal search for the defect's structures."]}}